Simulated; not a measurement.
{"formula": "Y6GeSi2Te3", "space_group": "C2/m", "property": "plasma frequency and Fermi velocity", "method": {"name": "r²SCAN+rVV10", "program": "The DFT code and BoltzTraP2 26.3.1", "known_error": "In our tests on 28 metals, its plasma frequencies missed the measured ones by 13% in the median and were mostly too high, most of all in the magnets Fe and FeSn, at 1.7 and 2.6 times the measured."}, "notes": ["BoltzTraP2 interpolated the bands from 193 irreducible k-points. The sums over the Fermi surface are at 300 K, without spin–orbit coupling. The plasma frequency is Drude's, unscreened. All electrons are taken to have one mean free path λ, which isn't calculated. Correlations that make electrons heavier are left out."], "structure": {"cell": {"a": 7.314, "b": 12.669, "c": 7.484, "beta": 109}, "sites": [["Y", "4i", 0.2612, 0, 0.7812], ["Y", "8j", 0.24, 0.167, 0.2189], ["Ge", "2a", 0, 0, 0], ["Si", "4g", 0, 0.3333, 0], ["Te", "2d", 0, 0.5, 0.5], ["Te", "4h", 0, 0.1665, 0.5]], "relaxed_in": "r²SCAN+rVV10", "starting_structure": "a calculated one from the Alexandria database"}, "values": {"plasma_frequency_eV": 1.9, "rms_fermi_velocity_1e5_m_per_s": 5.78, "resistivity_times_mean_free_path_1e-16_ohm_m2": 81.4, "lowest_plasma_frequency_eV": 1.76, "highest_plasma_frequency_eV": 2.0, "resistivity_times_mean_free_path_along_best_axis_1e-16_ohm_m2": 76.4, "resistivity_times_mean_free_path_along_worst_axis_1e-16_ohm_m2": 89.4}, "ground_state": {"method": "r²SCAN+rVV10", "program": "dft", "energy_above_hull_meV_per_atom": 11, "magnetic_order": "none"}, "notes_on_the_results": {"notes": ["The plasma frequency is 2.00 eV along b, 1.93 at 4° from a and 1.76 at 4° from the normal to the ab plane, with a root mean square of 1.90. On their own k-mesh, these sums have 0.11 states per eV and atom at the Fermi level.", "The resistivity times λ is 76.4 × 10⁻¹⁶ Ω m² along b, 79.5 at 3° from a and 89.4 at 3° from the normal to the ab plane, with a harmonic mean of 81.4."]}, "run_times": {"this_property": ["r²SCAN+rVV10 single point with band energies, 3 runs (12 atoms, 135 k-points): from 16 s (bands at 77 k-points) to 25 s (bands at 320 k-points) on 16 vCPUs (AMD EPYC), summing to 57 s.", "BoltzTraP2, band interpolation and Boltzmann transport, 2 runs (12 atoms, 6 bands): 4 s (77 irreducible k-points) and 5 s (193 irreducible k-points) on 4 vCPUs (AMD EPYC).", "Together these used 16 vCPU-minutes."]}}